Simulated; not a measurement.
{"formula": "TiS3", "space_group": "P2_1/m", "property": "relaxed structure and ground state", "method": {"name": "optB86b-vdW", "program": "VASP 6.6.1", "in_general": "The crystal is relaxed with density functional theory in VASP, a plane-wave PAW code, using optB86b-vdW, a nonlocal van der Waals functional, with spin. DFT starts from a learned potential's guess (PET-MAD or PET-OMat) where that lies near the starting structure, and from the starting structure too where the guess goes far. A few collinear magnetic orders are tried wherever a moment survives, and the relaxation keeps the starting symmetry unless such an order lowers it. All this is at 0 K, for perfectly ordered crystals, without zero-point energy, spin–orbit coupling or a Hubbard U. VASP gives the energies, forces and stresses, and our own optimiser moves the atoms and the cell, with the stress corrected for the finite cutoff."}, "values": {"volume_Å3_per_atom": 18.39, "density_g_per_cm3": 3.25, "formation_energy_eV_per_atom": -1.09, "band_gap_eV": 0.27, "least_direct_gap_eV": 0.29, "magnetic_order": "none"}, "structure": {"cell": {"a": 4.972, "b": 3.392, "c": 8.793, "beta": 97.22}, "sites": [["Ti", "2e", 0.2162, 0.25, 0.3467], ["S", "2e", 0.0313, 0.25, 0.8228], ["S", "2e", 0.6184, 0.25, 0.827], ["S", "2e", 0.7382, 0.25, 0.449]], "relaxed_in": "optB86b-vdW", "starting_structure": "a measured one from the Crystallography Open Database", "before_relaxation": {"space_group": "P2_1/m", "cell": {"a": 4.948, "b": 3.379, "c": 8.748, "beta": 97.62}, "sites": [["Ti", "2e", 0.2128, 0.25, 0.349], ["S", "2e", 0.0386, 0.25, 0.8236], ["S", "2e", 0.6117, 0.25, 0.827], ["S", "2e", 0.7399, 0.25, 0.4486]]}}, "measured": ["Measured at 293 K: a = 4.948 Å, b = 3.379 Å, c = 8.748 Å and β = 97.62° (Lipatov et al., Nanoscale, 2015; COD 1520546). The relaxed volume is 1.5% larger. In the measured cell, the relaxed fractional coordinates put every atom within 0.04 Å of its measured place."], "notes_on_the_results": {"notes": ["Relaxed TiS₃: space group P2_1/m, 8 atoms in the primitive cell, 18.39 Å³ per atom, 3.25 g/cm³", "Neighbours: Ti has 8 S at 2.46 to 2.65 Å. S1 has 1 S at 2.06 Å and 2 Ti at 2.48 Å. S2 has 1 S at 2.06 Å and 2 Ti at 2.49 Å. S3 has 4 Ti (2 at 2.46, 1 at 2.64 and 1 at 2.65 Å). The shortest Ti–Ti distance is 3.39 Å.", "The strongest bonds, judged by their lengths, form layers, and the shortest contact between those is S–S at 3.60 Å.", "Formation energy: −1.090 eV per atom, from ω-Ti (space group P6/mmm; optB86b-vdW puts this form 11 meV per atom lower than hcp Ti) and orthorhombic S₈ (space group Fddd).", "Magnetism: no moments. No lower state came from starting with parallel or opposed spins.", "Band gap (optB86b-vdW): 0.27 eV, indirect, from Γ to the zone-boundary point k = (0, 0, 0.5). The least direct gap is 0.29 eV, at the zone-boundary point k = (0, 0, 0.5). Here k is in the reciprocal axes of the conventional cell."]}, "run_times": {"this_calculation": ["VASP, optB86b-vdW single point, 4 runs (8 atoms): from 39 s (72 k-points, light settings) to 85 s (144 k-points) on 16 vCPUs, summing to 3.6 min.", "The learned potential PET-OMat, finite-difference Hessian to precondition DFT's relaxation, 2 runs (8 atoms): 10 to 11 s each on 4 vCPUs (AMD EPYC).", "VASP, optB86b-vdW relaxation, 2 runs (8 atoms): 2.5 min (150 k-points, 3 steps) and 3.5 min (72 k-points, 6 steps) on 16 vCPUs (AMD EPYC).", "VASP, optB86b-vdW single point with band energies (8 atoms, 150 k-points, bands at 277 k-points): 3.0 min on 16 vCPUs (AMD EPYC).", "Together these used 3.4 vCPU-hours."]}}